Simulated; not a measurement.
{"formula": "ScZr4N5", "space_group": "I4/m", "property": "vacancy", "of": {"defect": "Sc vacancy", "charge": 0}, "method": {"name": "r²SCAN supercell, relaxed in a fixed cell", "program": "dft", "known_error": "In 25 pure metals the vacancy's energy was 0.3 eV from the measured one on average and up to 1.1 eV off; no alloy or metallic compound was checked, and of magnetic compounds only two oxides, whose O vacancies were 0.3 and 0.9 eV too high."}, "notes": ["It is in a supercell of 80 atoms that repeats every 10.2 Å.", "In the compound the chemical potential of Sc is at most its element's, and wherever it is lower, the vacancy costs less by as much."], "structure": {"cell": {"a": 7.218, "c": 4.571}, "sites": [["Sc", "2a", 0, 0, 0], ["Zr", "8h", 0.2009, 0.3976, 0], ["N", "2b", 0, 0, 0.5], ["N", "8h", 0.0977, 0.7024, 0]], "relaxed_in": "r²SCAN", "starting_structure": "a calculated one from the Alexandria database"}, "values": {"formation_energy_with_its_atom_put_in_its_element_eV": 3.26, "the_same_with_no_atom_moved_eV": 4.21, "element_as": "hcp Sc (space group P6_3/mmc, ferromagnetic in r²SCAN, unlike the real metal; the moments lower that metal by about 40 meV per Sc atom)", "change_of_net_moment_muB": 0.0}, "ground_state": {"method": "r²SCAN", "program": "dft", "energy_above_hull_meV_per_atom": 5, "magnetic_order": "none"}, "notes_on_the_results": {"notes": ["Relaxing moves the nearest atoms: 6 N by 0.11 Å outwards.", "A learned potential (PET-OMat) gave DFT its first guess, and found no other low minimum by pushing the atoms around this vacancy."]}, "run_times": {"this_property": ["The learned potential PET-OMat, relaxations of a supercell with a vacancy (79 atoms, 1 defect position): 30 s on 16 vCPUs (AMD EPYC).", "r²SCAN relaxation in a fixed cell (79 atoms, 16 k-points, 4 steps): 4 s on one H100 GPU.", "r²SCAN relaxation in a fixed cell (80 atoms, 16 k-points, 4 steps): 21 s on 16 vCPUs (AMD EPYC).", "r²SCAN single point, 5 runs: from 27 s (10 atoms, 128 k-points) to 2.6 min (10 atoms, 1,152 k-points) on 4 vCPUs, summing to 6.0 min.", "r²SCAN single point (79 atoms, 144 k-points): 4 s on one H100 GPU.", "Together these used 38 vCPU-minutes and 8 s of an H100.", "Its runs, timed or not, include those on the perfect crystal, but not any shared ones behind its element's energy."]}}